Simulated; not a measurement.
{"film": "amorphous Ga–Zn oxide (Ga:Zn = 1:1)", "defect": "an oxygen vacancy", "method": "Plane-wave PAW DFT in VASP 6.6.1, with the potentials In_d, Ga_d_GW, Zn, O and H, at 450 eV, in a periodic amorphous cell of about 72 metal atoms, made self-consistent at the one k-point (¼, ¼, ¼). Each run begins with a rough one in PBEsol, which in a charged cell gives a BRMIX warning, as it starts from neutral atoms. Every run is a single point at a structure that r²SCAN relaxed in our DFT code, in a cell that a learned potential had quenched. A defect's structure is a minimum from a search about one site. It needn't be the lowest there, nor its charge the stable one. The cell has one defect for about 100 O, and a uniform background cancels any charge. Its O are matched to the perfect film's by the least movement, which also names any vacant site, and a distance from the defect is from the nearest of that site and its H. r²SCAN and LAK are meta-GGAs, and HSE06 is a screened hybrid. A shift is a core electron's binding energy, as XPS sees it, less its element's mean in the perfect cell. An initial-state shift has no hole, and is that of the depth of r²SCAN's 1s level, for the metals too. A shift with the hole comes from the cost in total energy of taking an electron from one atom's O 1s, In 3d, Ga 2p or Zn 2p shell and out of the cell, while the valence electrons relax, without spin, and the atoms and the other core electrons are held. That cost less the 1s level's depth is set against its mean over eight O, or two atoms of that metal, drawn at random from the perfect cell, and the difference is added to the initial-state shift. A defect's cell is aligned with the perfect one on the levels of the half of the atoms that lie furthest from the defect. The atoms described are any hydroxyl's O, the nearest metal to any H on metal and, where electrons are trapped, the nearby metal or pair of metals whose spheres gain most s electrons in r²SCAN. Beside an H, those must also match the metals that hold the electrons in our DFT code. If that leaves no O or no metal, the most changed one is added, which is that within 4 Å whose 1s level the defect moves most, up or down. In, Ga and Zn count as bonded to O within 2.65, 2.35 and 2.5 Å, and to H within 2.45, 2.2 and 2.25, and H to O within 1.3.", "film's_making": "The film is modelled by 8 cubic, periodic and stoichiometric cells of 162 atoms, with no surface and no hydrogen of their own. A learned potential cooled each from a melt, at 10 K/ps from 1,900 to 700 K, at no pressure. r²SCAN relaxed the cells to zero pressure, though a cube keeps a shear stress of about 1 GPa, and aged them: it put a vacancy (neutral, and +2) or a proton at each O, or a hydride beside each metal atom, relaxed, undid that and relaxed again, and kept any form that was over 0.04 eV lower with no O–O or metal–metal bond. A wider search can still find lower ones. A sputtered or ALD film isn't made so, and its structure may differ.", "known_errors": "An initial-state shift can have the wrong sign beside a defect: in our first 450 or so defects, r²SCAN's hole added 0.4 to 1.0 eV at a hydroxyl, and took 0.3 to 1.0 eV from a metal with trapped electrons, 0.2 ± 0.1 from a hydride's metal and 0.1 ± 0.2 from an O beside a vacancy. Beside a charged defect that was alone, with no free carriers, the shifts would be roughly 0.2 eV higher for each positive charge and lower for each negative one, which can be 100% of them, and that isn't added. The few drawn atoms leave the zero of the shifts with a hole unsure by about 0.04 eV, or 8% of a shift of 0.5 eV. In five defects' cells, a cutoff of 600 eV or four k-points moved r²SCAN's shifts by at most 0.01 eV, or 2% of their mean size. Between gases, such shifts were within about 5% of those of PySCF with all electrons, though each metal had only two or three gases. No larger cell was tried, and no second code has repeated a film.", "lab_check": "Against hydroxyls' measured O 1s shifts in eight crystalline hydroxides and oxyhydroxides, r²SCAN's were 14% (0.16 eV) off on average, mostly too small, which passes our bar of 25%. LAK's and HSE06's were 12% off. In amorphous InGaZnO₄, ZnGa₂O₄ and ZnAl₂O₄, seven separations of O 1s from a metal's line, less the same in that metal's own oxide, were 92% (0.23 eV) off in r²SCAN, which misses that bar, though the sources themselves scatter by 0.1 to 0.3 eV. The shifts of metal–metal bonds in GaSe and InSe had the right sign and were 33% too small, but are too few for a test. No shift at a vacancy or a hydride was checked.", "series": "XPS shifts: oxygen vacancies in amorphous Ga–Zn oxide (Ga:Zn = 1:1)", "cell": {"name": "cell 2, site 115", "atoms_with_no_defect": "Ga36 Zn36 O90", "side_Å": 12.53, "film's_density_g/cm³": 5.17}, "charge": "0", "metals_about_the_vacant_site_in_the_perfect_film": "Ga2Zn", "atoms_within_4_Å_of_the_defect_or_described_below,_by_their_numbers_in_this_cell,_xyz_in_Å": "the vacant site: 0.00 0.00 0.00; Ga 17: 0.88 0.39 0.98; Zn 49: -1.14 -0.96 1.07; O 152: 1.57 0.70 -0.68; Ga 32: 0.43 0.25 -2.08; O 103: -1.30 -0.24 -2.28; O 121: 2.13 -0.87 1.83; O 90: 0.96 2.09 1.86; O 156: -2.57 -1.76 -0.06; O 87: 1.35 -1.24 -2.66; O 149: -0.44 -2.86 1.46; Ga 30: 1.43 -2.61 1.37; Zn 41: -0.67 1.52 2.84; O 119: -2.16 -0.39 2.70; O 97: 0.74 1.81 -2.92; Zn 43: -2.06 -1.97 -2.07; O 145: 1.85 -3.05 -0.34; Zn 52: 2.25 2.36 -1.50; Zn 40: -2.54 1.23 -2.38; Ga 26: 2.64 -2.08 -1.68", "atoms": [{"line": "O 1s of atom 119", "is": "the most changed O within 4 Å", "neighbours_(and_how_many_O_each_metal_has)": "Ga at 1.85 Å (4 O), Ga at 1.87 Å (4 O), Zn at 2.00 Å (3 O), Zn at 2.43 Å (4 O)", "from_the_defect_Å": 3.48, "in_the_perfect_film": "Ga at 1.91 Å (4 O), Ga at 1.92 Å (4 O), Zn at 1.98 Å (4 O), Zn at 2.25 Å (4 O)", "moved_from_there_Å": 0.28, "initial-state_shift_in_r²SCAN_eV": 0.23, "of_which_the_change_from_the_perfect_film_eV": -0.58, "shift_with_the_hole_eV": {"r²SCAN": 0.23, "LAK": 0.22, "HSE06": 0.24}}, {"line": "Ga 2p of atom 17", "is": "a metal with a share of the trapped electrons", "neighbours": "O at 1.82, 1.92 and 1.96 Å; nearest metal Zn at 2.43 Å", "from_the_defect_Å": 1.38, "in_the_perfect_film": "O at 1.77, 1.85, 1.86 and 1.90 Å; nearest metal Ga at 3.07 Å", "moved_from_there_Å": 0.73, "s_electrons_gained_in_r²SCAN": 0.1, "initial-state_shift_in_r²SCAN_eV": -0.01, "of_which_the_change_from_the_perfect_film_eV": 0.06, "shift_with_the_hole_eV": {"r²SCAN": -0.37, "LAK": -0.42, "HSE06": -0.41}}, {"line": "Zn 2p of atom 49", "is": "a metal with a share of the trapped electrons", "neighbours": "O at 1.99, 2.00 and 2.06 Å; nearest metal Ga at 2.43 Å", "from_the_defect_Å": 1.84, "in_the_perfect_film": "O at 1.93, 1.94, 1.97 and 1.98 Å; nearest metal Zn at 2.92 Å", "moved_from_there_Å": 0.23, "s_electrons_gained_in_r²SCAN": 0.08, "initial-state_shift_in_r²SCAN_eV": 0.65, "of_which_the_change_from_the_perfect_film_eV": 0.57, "shift_with_the_hole_eV": {"r²SCAN": 0.0, "LAK": -0.05, "HSE06": -0.03}}], "other_atoms_within_4_Å": {"columns": "the atom (and its neighbours), its distance from the defect in Å, its initial-state shift in r²SCAN, and the change in that from the perfect film, in eV", "rows": ["O 152 (Ga2Zn, was GaZn2) 1.85 -0.26 0.52", "Ga 32 (4 O) 2.14 -0.48 -0.27", "O 103 (GaZn2) 2.64 -0.24 0.04", "O 121 (Ga3) 2.94 0.51 -0.35", "O 90 (Ga2Zn2, was Ga2Zn) 2.96 0.30 -0.25", "O 156 (GaZn3) 3.11 -0.04 -0.10", "O 87 (Ga3) 3.23 0.08 -0.17", "O 149 (GaZn3) 3.24 0.10 -0.09", "Ga 30 (4 O) 3.28 0.07 -0.11", "Zn 41 (4 O) 3.29 0.60 0.06", "O 97 (Ga2Zn) 3.52 -0.73 -0.46", "Zn 43 (4 O) 3.53 -0.16 0.03", "O 145 (Ga2Zn) 3.58 0.02 -0.04", "Zn 52 (4 O) 3.59 -0.28 0.07", "Zn 40 (4 O) 3.69 0.02 -0.10", "Ga 26 (4 O) 3.76 0.04 -0.05"]}, "initial-state_shifts_in_r²SCAN_of_the_cell's_89_O": {"mean_change_from_the_perfect_film_of_the_10_within_4_Å_eV": -0.15, "greatest_eV": {"here": 0.95, "at_the_same_sites_in_the_perfect_film": 0.87}, "number_over_+0.8_eV": {"here": 1, "at_the_same_sites_in_the_perfect_film": 2}}, "mean_seconds_for_one_hole_on_16_vCPUs,_with_the_last_two_starting_from_r²SCAN's_orbitals": {"the start in PBEsol": 185, "r²SCAN": 208, "LAK": 259, "HSE06": 2057}, "run_times": ["r²SCAN ground state, with core levels and field gradients, in VASP, 2 runs (161 to 162 atoms): 400 to 481 s each on 16 vCPUs (AMD EPYC, Intel Xeon).", "single points with a core hole in r²SCAN, then LAK, then HSE06, in VASP, 3 runs (161 atoms): 1,869 to 3,459 s each on 16 vCPUs (AMD EPYC, Intel Xeon).", "LAK ground state, with core levels and field gradients, in VASP (161 atoms): 653 s on 16 vCPUs (AMD EPYC).", "HSE06 ground state, with core levels and field gradients, in VASP (161 atoms): 3,124 s on 16 vCPUs (AMD EPYC)."]}